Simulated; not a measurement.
{"formula": "Rb3Li2F6", "space_group": "Fmmm", "property": "orbital make-up of the electronic states", "method": {"name": "r²SCAN, with Löwdin's projections of the states", "program": "our DFT code", "known_error": "In our tests on 61 crystals, our DFT code and VASP agreed within 0.05 eV on a centre and 1 point on a share nine times in ten, but another choice of orbitals often changes a share by 10 to 60% of itself, and typically moves a centre by 0.1 eV, or by 0.3 for an early metal's d and 0.7 for a metal's p."}, "notes": ["Our DFT code projects the states on free atoms' orbitals, made orthogonal by Löwdin's method, and our own script averages over energy, so counts and shares are approximate.", "A shell's centre is the mean energy of the middle 80% of its filled states, over all its element's atoms, and its marks are the means around their 10% and 90% points. Its count includes its share of the bonds, so a formally empty shell has one too.", "What a shell has below the lowest energy that is counted, as in the 2s bands of N, O and F, is left out, so its count can be short.", "Energies are from the Fermi level, and states are counted down to −12 eV, or −17 for Rb 4p. A shell may have gaps between its marks, so its centre is a mean and needn't be a level. Weight in a distant band can pull a mark far out, and the centre too.", "Densities of states are of both spins, and are converged to about 5%, except beside narrow peaks and in dips. Those at the Fermi level are averaged over about 0.1 eV, so beside a steep edge they take in its tail.", "The empty d shell of Rb isn't projected on, though those of Ca, Sr and Ba are. So the other atoms' figures take in part of that weight, and can read up to about a fifth higher than they would beside one of those three.", "The rest of the states lies in shells that aren't named, such as most elements' outer s, or in no orbital, as between the atoms. Most metals' empty p shells aren't projected on, so their neighbours' counts and shares take in part of that weight.", "These states are calculated without spin–orbit coupling, which would split Rb 4p.", "The remaining notes are on the crystal's structure and ground state.", "r²SCAN can give a metal moments that are too large, or that the real one lacks, and can choose the wrong order."], "caution": "The crystal's structure or ground state is in some doubt; see the notes after the results.", "values": {"filled_shells": {"Rb 4p": {"electrons_per_atom": 6.0, "centre_eV": -6.93, "lower_mark_eV": -7.3, "upper_mark_eV": -6.5}, "F 2p": {"electrons_per_atom": 5.7, "centre_eV": -1.01, "lower_mark_eV": -2.0, "upper_mark_eV": -0.3}}, "states_at_the_fermi_level_per_eV_per_atom": 0.37, "mean_states_per_eV_per_atom_in_ranges_from_the_fermi_level": {"−1.5 to 0 eV": 1.65, "−0.3 to 0 eV": 0.79, "0 to 0.3 eV": 0.29, "0 to 1.5 eV": 0.061}, "shares_at_the_fermi_level_percent": {"F 2p": 97, "the rest": 3}, "states_at_the_fermi_level_per_eV_per_atom_of_its_element": {"F 2p": 0.66}}, "structure": {"cell": {"a": 5.437, "b": 5.767, "c": 22.647}, "sites": [["Rb", "4a", 0, 0, 0], ["Rb", "8i", 0, 0, 0.1838], ["Li", "8i", 0, 0, 0.3919], ["F", "8i", 0, 0, 0.3097], ["F", "16j", 0.25, 0.25, 0.0882]], "relaxed_in": "r²SCAN", "starting_structure": "a calculated one from the Alexandria database"}, "ground_state": {"method": "r²SCAN", "program": "our DFT code", "energy_above_hull_meV_per_atom": 49, "magnetic_order": "ferromagnetic", "kind_of_order_is_decided_in_this_method": false}, "notes_on_the_results": {"notes": ["Within 1.5 eV of the Fermi level the density of states, per eV and atom and averaged over about 0.1 eV, is highest (2.55) at −0.55 eV. It stays above half of that from −1.48 to −0.23 eV. Within 1.5 eV of the Fermi level it is lowest (0.000) at the upper end of that range.", "The remaining notes are on the crystal's structure and ground state.", "The crystal's relaxation began in space group I4/mmm with 11 atoms in the primitive cell, and didn't keep that symmetry.", "The magnetic order is undecided, since the lowest states are too close to rank with confidence.", "The ground state's Fermi level lies about 0.3 eV below a gap of about 6.5 eV, with 1 hole between them for every 11 atoms. The crystal's carriers and moments are those of holes in its anions' p bands. A functional without exact exchange spreads such holes too far, and so can a hybrid on the same symmetric structure. A real crystal would probably trap them, on single anions or in bonds between two, and not be a magnetic metal."]}, "run_times": {"this_property": ["Our DFT code, r²SCAN single point with density of states (22 atoms, 294 k-points, 2,028-point k-mesh for the density of states, spin-polarised): 4.6 min on 16 vCPUs (Intel Xeon)."]}}